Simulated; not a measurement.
{"material": "amorphous SiO₂/largely crystalline HfO₂ with an oxide layer of 75% Ba and 25% B", "family": "dipole layers between amorphous silica and largely crystalline hafnia", "design": {"dopant": "B", "codopant": "Ba", "share": 75}, "added_cations_1e14_per_cm2": {"B": 1.81, "Ba": 5.44}, "method": "Learned potentials made this structure. NEP89 quenched the two films, and PET-MAD relaxed them, and then, with every mass set to 25 u, melted the middle of the stack at 5000 K, held it at 3200 K for 4.5 ps, cooled it to 1400 K in 9 ps and then to 100 K, and relaxed it. r²SCAN at 500 eV (PAW, Γ point, dipole correction) then relaxed it for up to 12 steps, towards 0.12 eV/Å. Atoms tagged 0 stayed where the potentials put them, and those tagged 2 moved as one body. The undoped stacks' and crystalline oxides' values were calculated beforehand in the DFT code, with the same PAW files. A threshold shift is the vacuum step of a blank, which is the same stack with a layer of HfO₂, less this stack's.", "check_against_measurements": "This method missed its check: for six elements, differences between mean shifts were 0.32 V off, where 0.25 was allowed and predicting no change gives 0.44. That supports a large change's direction, and not its size. The other quantities are unchecked. No measured shift was compared for B. No measured shift was compared for Ba.", "limits": "There is no silicon channel, gate metal or fixed charge, and the layer was put at the interface by hand. The potentials have no explicit long-range electrostatics. PET-MAD's energies favour large dipoles more than r²SCAN's do, so it probably exaggerates differences between layers. The slab's free faces can set its gap. The melt's height is fixed by an assumed volume for each oxide, which the added thickness mostly repeats.", "note": "This is one small glass. Its step scatters from glass to glass by 0.6 to 1.2 V, depending on the layer, so only the mean of many is a prediction. A state's shares are as the DFT code divides it among the atoms, and another division would give other shares.", "zero_of_the_shifts": "The blank only adds HfO₂ to HfO₂, which should shift nothing, yet its vacuum step lies 0.26 ± 0.05 V from that of the stack with no layer, for an unknown cause. So the zero of these shifts is unsure by about that much, and those from the blank were mostly more negative than the measured ones.", "threshold_shift_of_all_cells_V": {"mean": -1.201, "standard_error": 0.093, "cells": 127, "mean_from_the_stack_with_no_layer": -0.94}, "r2SCAN": {"vacuum_step_hafnia_less_silica_eV": 0.164, "slab_gap_eV": 4.235, "highest_filled_state_shares": {"Si": 0.0, "O": 0.95, "Hf": 0.05, "B": 0.0, "Ba": 0.0}, "lowest_empty_state_shares": {"Si": 0.19, "O": 0.73, "Hf": 0.01, "B": 0.0, "Ba": 0.07}, "threshold_shift_V": -2.469, "largest_force_left_eV_per_angstrom": 1.133, "dopants": {"B": {"effective_coordination_number": 2.96, "oxygen_bond_angstrom": 1.376, "share_of_its_oxygens_on_Si": 0.17, "share_of_its_oxygens_on_Hf": 0.83}, "Ba": {"effective_coordination_number": 4.86, "oxygen_bond_angstrom": 2.675, "share_of_its_oxygens_on_Si": 0.55, "share_of_its_oxygens_on_Hf": 0.45}}, "Si_O_Si_bridges": 43, "oxygens_on_one_Si": 10, "O_O_bonds": 0}, "structure_from_the_learned_potentials": {"cell_angstrom": [10.5, 10.5, 30.0], "elements": "Si O Si Si Si O O Si O O Si O O O O O Si O Si O O O O Si O Si Si O O O O Si O O O Si Si Si O O O Si Si Si Si O Si O O O O O O Si O O Si O O O O O O O O O Si O O Si O O Hf Hf O O O O Hf O Hf O O O O O O O Hf O O O O Hf Hf O O O Hf Hf O O Hf Hf O O O Hf O O O O O O O Hf Hf O Hf O O O O O O O O Hf O Hf O Hf Hf O O Hf O Hf O Hf O Hf Hf O B O O Ba O Ba Ba O O O Ba O Ba O O Ba B", "tags": "00010100000110000111010101100011010000111011011010101100001101001110101121222121112211121121222212212221221122112221221111221112121121122122111111111111111111111", "positions_angstrom": [[4.517, 4.554, 6.452], [3.075, 4.313, 7.146], [4.161, 9.939, 6.469], [8.0, 8.433, 12.824], [8.043, 7.101, 6.535], [4.276, 0.749, 10.511], [4.951, 3.144, 5.796], [3.866, 0.668, 8.95], [1.1, 3.578, 8.812], [8.564, 9.489, 8.901], [5.426, 1.963, 6.813], [1.697, 1.257, 16.572], [0.285, 1.657, 12.599], [9.339, 2.092, 8.54], [1.422, 2.11, 6.705], [8.844, 5.83, 5.938], [1.598, 0.598, 7.286], [5.745, 5.004, 12.237], [4.28, 0.81, 12.209], [9.305, 0.664, 10.803], [9.036, 8.365, 6.597], [1.596, 2.811, 14.542], [6.899, 2.22, 7.378], [0.919, 6.416, 14.185], [2.257, 0.732, 8.764], [4.9, 5.988, 11.316], [8.974, 9.622, 10.465], [7.51, 6.721, 8.033], [4.508, 1.939, 8.167], [8.569, 0.456, 6.644], [10.215, 8.566, 10.765], [10.333, 7.269, 11.763], [5.689, 4.797, 7.559], [9.881, 1.618, 15.393], [2.621, 10.382, 6.25], [6.006, 6.187, 8.331], [9.541, 4.578, 6.654], [8.461, 1.982, 7.159], [3.357, 5.489, 11.013], [5.709, 5.928, 9.871], [8.776, 7.038, 12.282], [9.264, 9.726, 7.434], [0.67, 2.42, 15.891], [2.017, 5.2, 11.868], [1.624, 3.633, 7.259], [4.619, 9.857, 12.813], [9.45, 1.983, 11.754], [5.227, 0.574, 5.998], [6.578, 8.105, 13.522], [0.638, 4.596, 6.395], [2.759, 1.188, 12.74], [5.017, 7.252, 7.611], [8.179, 2.371, 12.62], [4.952, 8.298, 13.179], [9.304, 4.631, 8.288], [4.519, 5.859, 5.461], [5.155, 7.275, 5.984], [0.322, 10.137, 7.478], [0.696, 7.688, 13.073], [8.897, 9.266, 13.854], [6.736, 7.377, 5.6], [1.862, 3.586, 11.918], [4.384, 8.617, 5.563], [4.37, 9.854, 8.109], [7.721, 9.229, 11.41], [9.657, 3.303, 10.733], [1.679, 2.393, 12.986], [8.979, 3.137, 6.137], [4.771, 7.527, 11.752], [10.008, 3.449, 9.173], [5.341, 1.893, 12.623], [10.068, 5.56, 14.274], [3.693, 2.925, 23.018], [1.942, 6.551, 20.369], [8.936, 1.514, 22.533], [3.695, 1.552, 24.493], [1.946, 4.043, 22.716], [7.127, 0.149, 20.619], [0.194, 2.928, 23.014], [7.182, 2.633, 20.911], [5.513, 1.447, 20.395], [2.075, 5.253, 18.738], [5.442, 1.514, 22.532], [3.691, 6.812, 24.464], [2.041, 2.759, 19.004], [3.687, 0.21, 20.59], [0.245, 0.191, 20.576], [1.948, 9.299, 22.704], [5.454, 6.534, 20.346], [5.472, 2.826, 18.878], [7.194, 4.373, 24.537], [0.244, 5.388, 20.554], [3.69, 4.37, 24.539], [0.197, 8.182, 22.985], [5.442, 5.521, 24.102], [8.942, 4.04, 22.722], [7.327, 4.555, 16.678], [3.699, 9.608, 24.523], [8.946, 0.258, 24.11], [0.118, 9.251, 19.187], [5.441, 4.04, 22.727], [0.196, 4.373, 24.531], [7.196, 8.179, 22.989], [3.708, 4.023, 19.304], [0.193, 6.812, 24.456], [5.439, 6.768, 22.51], [3.756, 2.7, 20.905], [8.976, 6.495, 20.345], [5.451, 9.297, 22.708], [1.946, 6.772, 22.506], [5.452, 0.056, 18.702], [5.15, 5.341, 18.619], [7.191, 1.554, 24.494], [0.198, 9.61, 24.523], [0.195, 1.554, 24.484], [8.88, 1.41, 20.373], [3.698, 8.18, 22.986], [7.191, 6.813, 24.465], [7.206, 4.112, 18.561], [3.666, 7.924, 20.86], [0.433, 3.633, 16.921], [9.151, 5.272, 18.659], [8.938, 6.769, 22.507], [7.2, 9.609, 24.528], [7.188, 5.421, 20.229], [3.701, 5.405, 20.751], [0.514, 9.735, 17.131], [1.945, 5.521, 24.095], [0.169, 7.918, 20.811], [7.191, 2.926, 23.02], [0.166, 2.691, 20.792], [7.25, 9.239, 19.198], [8.943, 5.52, 24.097], [1.969, 8.04, 18.918], [7.255, 7.904, 20.826], [5.448, 0.258, 24.112], [1.949, 1.516, 22.531], [0.242, 3.926, 18.996], [8.946, 9.298, 22.705], [1.949, 0.258, 24.109], [1.986, 0.105, 18.682], [1.947, 1.381, 20.437], [3.663, 9.229, 19.255], [5.415, 8.042, 19.018], [1.402, 0.226, 17.408], [2.149, 5.635, 13.426], [4.097, 7.788, 14.382], [7.675, 0.671, 15.075], [0.674, 5.964, 11.206], [6.326, 2.971, 10.702], [7.657, 4.652, 13.959], [8.908, 10.442, 18.882], [8.85, 2.768, 18.86], [6.649, 9.515, 17.012], [3.659, 6.84, 16.57], [8.956, 7.939, 18.835], [1.008, 9.825, 14.492], [1.269, 7.144, 15.56], [4.156, 9.416, 17.136], [9.304, 6.564, 16.564], [5.406, 9.838, 17.454]]}, "structure_after_r2SCAN": {"cell_angstrom": [10.5, 10.5, 30.0], "elements": "Si O Si Si Si O O Si O O Si O O O O O Si O Si O O O O Si O Si Si O O O O Si O O O Si Si Si O O O Si Si Si Si O Si O O O O O O Si O O Si O O O O O O O O O Si O O Si O O Hf Hf O O O O Hf O Hf O O O O O O O Hf O O O O Hf Hf O O O Hf Hf O O Hf Hf O O O Hf O O O O O O O Hf Hf O Hf O O O O O O O O Hf O Hf O Hf Hf O O Hf O Hf O Hf O Hf Hf O B O O Ba O Ba Ba O O O Ba O Ba O O Ba B", "tags": "00010100000110000111010101100011010000111011011010101100001101001110101121222121112211121121222212212221221122112221221111221112121121122122111111111111111111111", "positions_angstrom": [[4.517, 4.554, 6.452], [3.075, 4.313, 7.146], [4.161, 9.939, 6.469], [8.138, 8.394, 12.832], [8.043, 7.101, 6.535], [4.276, 0.728, 10.492], [4.951, 3.144, 5.796], [3.866, 0.668, 8.95], [1.1, 3.578, 8.812], [8.564, 9.489, 8.901], [5.426, 1.963, 6.813], [1.39, 1.567, 16.302], [0.34, 1.752, 12.578], [9.339, 2.092, 8.54], [1.422, 2.11, 6.705], [8.844, 5.83, 5.938], [1.598, 0.598, 7.286], [5.85, 5.169, 12.288], [4.346, 0.942, 12.153], [9.578, 0.614, 10.707], [9.036, 8.365, 6.597], [1.653, 3.089, 14.375], [6.899, 2.22, 7.378], [1.098, 6.495, 14.13], [2.257, 0.732, 8.764], [4.997, 6.101, 11.332], [9.111, 9.602, 10.432], [7.51, 6.721, 8.033], [4.508, 1.939, 8.167], [8.569, 0.456, 6.644], [10.322, 8.517, 10.65], [10.461, 7.283, 11.723], [5.689, 4.797, 7.559], [9.606, 2.532, 15.142], [2.621, 10.382, 6.25], [6.006, 6.187, 8.331], [9.541, 4.578, 6.654], [8.461, 1.982, 7.159], [3.471, 5.59, 10.971], [5.791, 5.944, 9.874], [8.905, 7.037, 12.225], [9.264, 9.726, 7.434], [0.58, 2.904, 15.667], [2.134, 5.231, 11.804], [1.624, 3.633, 7.259], [4.891, 10.054, 12.781], [9.52, 1.92, 11.677], [5.227, 0.574, 5.998], [6.662, 8.118, 13.449], [0.638, 4.596, 6.395], [2.816, 1.226, 12.727], [5.017, 7.252, 7.611], [8.173, 2.156, 12.466], [5.091, 8.453, 13.061], [9.304, 4.631, 8.288], [4.519, 5.859, 5.461], [5.155, 7.275, 5.984], [0.322, 10.137, 7.478], [0.858, 7.755, 12.993], [8.991, 9.111, 13.962], [6.736, 7.377, 5.6], [2.007, 3.608, 11.767], [4.384, 8.617, 5.563], [4.37, 9.854, 8.109], [7.911, 9.284, 11.464], [9.656, 3.311, 10.726], [1.75, 2.481, 12.898], [8.979, 3.137, 6.137], [4.852, 7.69, 11.635], [10.008, 3.449, 9.173], [5.271, 2.162, 12.484], [10.239, 5.682, 14.255], [3.746, 3.309, 22.793], [2.008, 6.927, 20.157], [8.989, 1.898, 22.307], [3.748, 1.937, 24.267], [1.999, 4.427, 22.49], [7.149, 0.524, 20.378], [0.247, 3.313, 22.788], [7.231, 3.018, 20.658], [5.55, 1.816, 20.161], [2.191, 5.646, 18.528], [5.495, 1.899, 22.307], [3.744, 7.197, 24.238], [2.104, 3.133, 18.792], [3.7, 0.59, 20.295], [0.279, 0.552, 20.381], [2.001, 9.684, 22.479], [5.503, 6.921, 20.151], [5.523, 3.186, 18.658], [7.247, 4.758, 24.311], [0.32, 5.769, 20.334], [3.743, 4.755, 24.313], [0.25, 8.567, 22.759], [5.495, 5.905, 23.876], [8.995, 4.424, 22.496], [7.356, 4.997, 16.545], [3.752, 9.993, 24.297], [8.999, 0.643, 23.884], [0.136, 9.605, 18.999], [5.494, 4.425, 22.501], [0.249, 4.757, 24.306], [7.249, 8.564, 22.763], [3.77, 4.385, 19.129], [0.246, 7.197, 24.231], [5.492, 7.152, 22.285], [3.809, 3.062, 20.69], [9.026, 6.869, 20.134], [5.504, 9.682, 22.482], [1.999, 7.157, 22.28], [5.478, 0.412, 18.428], [5.223, 5.699, 18.449], [7.244, 1.939, 24.268], [0.251, 9.995, 24.297], [0.248, 1.938, 24.258], [8.925, 1.79, 20.15], [3.751, 8.565, 22.76], [7.244, 7.197, 24.239], [7.276, 4.49, 18.414], [3.718, 8.319, 20.621], [0.556, 4.089, 16.744], [9.195, 5.651, 18.474], [8.991, 7.154, 22.281], [7.253, 9.994, 24.302], [7.238, 5.806, 20.057], [3.761, 5.779, 20.568], [0.451, 9.964, 16.879], [1.998, 5.905, 23.869], [0.214, 8.289, 20.589], [7.244, 3.311, 22.794], [0.214, 3.066, 20.564], [7.28, 9.611, 18.971], [8.996, 5.905, 23.872], [2.004, 8.412, 18.696], [7.283, 8.291, 20.593], [5.502, 0.643, 23.886], [2.002, 1.901, 22.305], [0.3, 4.318, 18.792], [8.999, 9.682, 22.48], [2.002, 0.643, 23.883], [1.895, 0.476, 18.398], [1.965, 1.752, 20.209], [3.675, 9.596, 18.997], [5.429, 8.392, 18.77], [1.232, 0.543, 17.162], [2.293, 5.673, 13.354], [4.151, 8.023, 14.217], [7.948, 0.682, 14.93], [0.775, 5.966, 11.161], [6.431, 3.196, 10.699], [7.992, 4.51, 14.093], [8.944, 10.819, 18.66], [8.931, 3.139, 18.637], [6.67, 9.796, 16.783], [3.922, 6.969, 16.521], [8.978, 8.311, 18.619], [1.87, 9.705, 14.486], [1.542, 7.257, 15.459], [4.17, 9.742, 16.864], [9.36, 7.002, 16.337], [5.428, 10.161, 17.206]]}, "run_times": ["melt and quench of 2 cells with the learned potential PET-MAD, 64 runs (161 atoms): 2,412 to 5,776 s each on 4 vCPUs (AMD EPYC, Intel Xeon).", "r²SCAN relaxation, 127 runs (161 atoms): 145 to 1,361 s each on 16 vCPUs (AMD EPYC, Intel Xeon).", "HSE06 single point, 4 runs (161 atoms): 415 to 1,049 s each on 16 vCPUs (AMD EPYC, Intel Xeon)."]}